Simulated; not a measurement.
{"material": "amorphous C₅₃H₄₇ at 1.715 g/cm³", "family": "covalent amorphous films", "design": {"base": "C", "second": "H", "second_percent": 47, "third": null, "third_percent": 0, "fourth": null, "fourth_percent": 0, "packing": 74}, "nominal_atomic_percent": {"C": 53.0, "H": 47.0}, "method": "Learned potentials (NEPs) cooled 6 melts of about 149 atoms (starting temperature 4000 K) at 8.8 to 35 K/ps, at the design's density. Of several coolings of each, the amorphous one of lowest energy was annealed by the learned potential PET-MAD. The amorphous ones were 6 from NEP89. r²SCAN+rVV10 then relaxed each glass's atoms at 0 K. Springs hindered gas molecules from forming while it was hot, and where there is Si they also hinder any O from bonding to C or H. The density is an input. So fast a quench leaves far more dangling bonds than a real film has, and the composition may really crystallise or unmix. VASP then calculated the cells in r²SCAN+rVV10 at one k-point, without spin. A cell counts as relaxed if no force is over 0.15 eV/Å. A learned potential proposes how the ions follow a strain or a field, and directions in which it slides are pinned. That can leave one cell's modulus a fifth too high. The moduli are Voigt's averages, an upper bound. Neighbours are counted within 0.4 Å of the sum of their covalent radii but not across four-membered rings, and their means are over the atoms other than hydrogen. The mean bond length averages each kind of bond's median, and leaves out bonds to hydrogen. The formation energy is from the elements' crystals and molecules, whose runs had their own cutoff and k-meshes, with no correction. The electrons' responses are plain r²SCAN's. The spectrum is of independent electrons on a finer mesh, with the empty bands raised by HSE06's shift. The index is at 633 nm, from ε∞ in a finite field, with that spectrum's dispersion. A defect's absorption can pull a cell's index below √ε∞.", "check_against_measurements": {"summary": "Against measurements on deposited films, at their measured densities, this method's mean error, and its root-mean-square error in a change, were: Young's modulus 15% high and 31% (9 cases, and 4 with no value); index 31% high and 76% (10 cases, and 7 with no value); dielectric constant κ 4% low and 23% (13 cases, and 1 with no value). Over amorphous materials of all sorts, they were 1% high and 2% for 50 bond lengths, and 1% high and 13% for 53 coordination numbers. The index did no better than predicting no change. No formation energy or thermal conductivity was compared.", "properties": {"Young's modulus": {"bar": "missed, with an error in a change of 31%, against a bar of 22% and 143% for predicting no change", "least_change_taken_as_resolved": "37%"}, "dielectric constant κ": {"bar": "missed, with an error in a change of 23%, against a bar of 15% and 40% for predicting no change", "least_change_taken_as_resolved": "27%"}, "mean bond length": {"bar": "missed, with an error in a change of 2.7% among films, against a bar of 2% and 22% for predicting no change", "least_change_taken_as_resolved": "4%"}, "mean coordination number": {"bar": "missed, with an error in a change of 13% (15% among films), against a bar of 10% and 69% for predicting no change", "least_change_taken_as_resolved": "17%"}}, "failed": {"refractive index": "an error in a change of 76%, against a bar of 3.5% and 18% for predicting no change"}}, "caution": "Some of these results are doubtful; see the notes after them.", "density_g_per_cm3": {"mean": 1.715, "standard_error": 0.0, "cells": 6}, "youngs_modulus_gpa": {"mean": 91.2, "standard_error": 6.229, "cells": 6}, "mean_coordination": {"mean": 3.456, "standard_error": 0.025, "cells": 6}, "mean_bond_length_angstrom": {"mean": 1.487, "standard_error": 0.005, "cells": 6}, "formation_energy_ev_per_atom": {"mean": 0.095, "standard_error": 0.004, "cells": 6}, "pressure_gpa": {"mean": 5.763, "standard_error": 0.716, "cells": 6}, "reuss_lower_bound_on_youngs_modulus_gpa": 72.986, "neighbours": {"C": {"C": {"number": 2.57, "median_distance_angstrom": 1.487}, "H": {"number": 0.886, "median_distance_angstrom": 1.09}}, "H": {"C": {"number": 1.0, "median_distance_angstrom": 1.09}}}, "notes_on_the_results": {"remarks": ["Cell 1 gave no response to a field. Its gap in r²SCAN is under 0.25 eV, which is too narrow for a finite field.", "Cell 2 gave no response to a field. Its gap in r²SCAN is under 0.25 eV, which is too narrow for a finite field.", "Cell 3 gave no response to a field. Its ε∞ was very uneven or far too large, as a level in the gap can make it, and is left out.", "Cell 4 gave no response to a field. The electrons didn't reach self-consistency.", "The cells together hold free molecules, which a real film might lose: 1 C2H6.", "HSE06's highest filled and lowest empty levels at Γ, which may be a defect's, lie 0.39, 0.20, 0.36, 0.98 eV apart in the cells. It puts the six levels on each side of the gap 0.69 eV further apart, on average, than r²SCAN does."]}, "run_times": ["melt and quenches on learned NEPs in LAMMPS, and an anneal on PET-MAD-S 1.6, 6 runs (149 atoms): 5,995 to 11,237 s each on 4 vCPUs (AMD EPYC, Intel Xeon).", "r²SCAN+rVV10 relaxation in VASP, 6 runs (149 atoms): 522 to 1,133 s each on 16 vCPUs (AMD EPYC, Intel Xeon).", "r²SCAN response to a field in VASP, with no result, 3 runs: 68 to 4,943 s each on 16 vCPUs (AMD EPYC).", "r²SCAN+rVV10 elastic constants in VASP, 6 runs (149 atoms): 645 to 2,030 s each on 16 vCPUs (AMD EPYC, Intel Xeon).", "HSE06 levels in VASP, 4 runs (149 atoms): 99 to 549 s each on 16 vCPUs (AMD EPYC).", "r²SCAN optical spectrum in VASP, 4 runs (149 atoms): 360 to 650 s each on 16 vCPUs (AMD EPYC).", "r²SCAN response to a field in VASP (149 atoms): 1,701 s on 16 vCPUs (AMD EPYC).", "r²SCAN+rVV10 force constants in VASP (149 atoms): 612 s on 16 vCPUs (AMD EPYC)."]}